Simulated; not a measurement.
{"series": "Co through sheets with one chalcogen vacancy in the upper face", "what_changes": "the sheet", "about": "These values are gathered from the members' own records, and the series may have further members that aren't given here. A pair of members is compared in the methods that have both. The methods disagree on it if two put it in opposite orders, each by more than any stated margin, and it's otherwise too close to tell if one is within that margin. Signs are counted likewise. A percentage is null where the mean size is within the margin. Agreement between methods doesn't show that they're right.", "quantities": [{"quantity": "the barrier for one neutral atom to pass through, from where it lands on the upper face (0 where it falls into the opening; a low one can hide a deep trap, as it leaves out the energy to get away), in eV", "methods_and_checks": ["Plane-wave PAW DFT in our DFT code, on a neutral, free-standing sheet. r²SCAN+rVV10 (in TaS₂ and NbS₂, rev-vdW-DF2) relaxed the minima and paths, which the learned potential PET-MAD-S 1.6 proposed, and the other functionals are single points at its structures. The barriers are unchecked, as we found no measured one for a metal's passage through a known opening. Against related measurements, mostly on supported sheets or bulk crystals, r²SCAN+rVV10 missed two of our marks. Taking a top under the free atom's energy plus 0.3 eV as passable, it gave 4 of 5 reported outcomes (3 of them inferred with DFT's help), but not the only one that was blocked, Au at bilayer silica. For K on graphene it gave a binding 46% (0.46 eV) stronger, and a height just over 7% lower, than those on graphite, against marks of 25% and 7%. It met our marks on 6 bond lengths in graphene's holes (1.2% off on average; 4 are EXAFS fits of N-doped carbon powders) and on adatoms' sites and magnetism (5 of 6 right, but not Co's site). The search can miss a lower path or minimum. A second one, with other random starts and twice the effort, moved 5 of 58 random cases' barriers by over 0.1 eV: one down by 0.4 eV (53%), and four up by 8 to 14%. Another learned potential led DFT to a barrier over 0.1 eV lower in 2 of 27 (by 4 to 5%), and to such a deeper minimum in 1 of 28 (by 7% of its binding). Cells about twice as large moved 10 barriers by 0.05 eV on average (1.5% of their mean, but 45% of the smallest), and their binding energies by up to 7%, though the cases that depend most on the k-mesh weren't among them. In 4 cases VASP, on the same structures, differed by up to 0.02 eV in the barrier (at most 8%) and up to 0.13 eV in the binding energy (29% of that one)."], "members": [{"member": "monolayer 1H-MoSe₂", "r²SCAN+rVV10": 2.54, "HSE06+rVV10": 3.5, "rev-vdW-DF2": 2.12, "RPBE": 2.27}, {"member": "monolayer 1H-MoTe₂", "note": "A negative barrier means that those single points put the top's structure under the landing's, so that they show no barrier at that structure. In r²SCAN+rVV10 the cell's moment is 1 μB at the upper landing and 3 at the top, so the barrier assumes that the spin changes freely on the way.", "r²SCAN+rVV10": 2.49, "HSE06+rVV10": 2.08, "rev-vdW-DF2": 2.88, "RPBE": 2.69}, {"member": "monolayer 1H-NbS₂", "note": "A trap lies on the path, out of which the atom has to climb about 1.3 eV in rev-vdW-DF2, more than the barrier from above. In rev-vdW-DF2 the cell's moment is 2 μB at the upper landing and 0 at the top, so the barrier assumes that the spin changes freely on the way.", "rev-vdW-DF2": 0.99, "r²SCAN+rVV10": 1.62, "RPBE": 1.32}, {"member": "monolayer 1H-WSe₂", "r²SCAN+rVV10": 2.84, "HSE06+rVV10": 3.25, "rev-vdW-DF2": 2.65, "RPBE": 2.68}, {"member": "monolayer 1H-WS₂", "r²SCAN+rVV10": 4.16, "HSE06+rVV10": 4.87, "rev-vdW-DF2": 3.8, "RPBE": 4.2}, {"member": "monolayer 1T-HfSe₂", "r²SCAN+rVV10": 0.78, "HSE06+rVV10": 1.0, "rev-vdW-DF2": 0.43, "RPBE": 0.72}, {"member": "monolayer 1T-HfS₂", "r²SCAN+rVV10": 1.43, "HSE06+rVV10": 1.81, "rev-vdW-DF2": 0.84, "RPBE": 1.3}, {"member": "monolayer 1T-PtSe₂", "note": "On the way from below the atom meets a trap, out of which it has to climb about 1.5 eV in r²SCAN+rVV10, more than the barrier from that side. In r²SCAN+rVV10 the cell's moment is 1 μB at the upper landing and 3 at the top, so the barrier assumes that the spin changes freely on the way.", "r²SCAN+rVV10": 1.99, "HSE06+rVV10": 1.9, "rev-vdW-DF2": 1.94, "RPBE": 1.7}, {"member": "monolayer 1T-PtS₂", "note": "In r²SCAN+rVV10 the cell's moment is 1 μB at the upper landing and 3 at the top, so the barrier assumes that the spin changes freely on the way.", "r²SCAN+rVV10": 2.05, "HSE06+rVV10": 2.25, "rev-vdW-DF2": 2.04, "RPBE": 2.09}, {"member": "monolayer 1T-SnS₂", "note": "On the way from below the atom meets a trap, out of which it has to climb about 2.3 eV in r²SCAN+rVV10, more than the barrier from that side.", "r²SCAN+rVV10": 1.2, "HSE06+rVV10": 1.12, "rev-vdW-DF2": 1.34, "RPBE": 1.44}, {"member": "monolayer 1T-TiS₂", "r²SCAN+rVV10": 1.19, "HSE06+rVV10": 0.52, "rev-vdW-DF2": 1.72, "RPBE": 1.54}, {"member": "monolayer 1T-ZrS₂", "note": "In r²SCAN+rVV10 the cell's moment is 3 μB at the upper landing and 1 at the top, so the barrier assumes that the spin changes freely on the way.", "r²SCAN+rVV10": 1.35, "HSE06+rVV10": 1.51, "rev-vdW-DF2": 0.95, "RPBE": 1.22}, {"member": "monolayer GaS", "note": "A trap lies on the path, out of which the atom has to climb about 3.1 eV in r²SCAN+rVV10, more than the barrier from above. On the way from below the atom meets a trap, out of which it has to climb about 2.3 eV in r²SCAN+rVV10, more than the barrier from that side.", "r²SCAN+rVV10": 1.44, "HSE06+rVV10": 1.45, "rev-vdW-DF2": 1.2, "RPBE": 1.28}, {"member": "monolayer GaSe", "note": "A trap lies on the path, out of which the atom has to climb about 2.7 eV in r²SCAN+rVV10, more than the barrier from above. On the way from below the atom meets a trap, out of which it has to climb about 1.9 eV in r²SCAN+rVV10, more than the barrier from that side.", "r²SCAN+rVV10": 1.26, "HSE06+rVV10": 1.22, "rev-vdW-DF2": 0.98, "RPBE": 1.03}, {"member": "monolayer InSe", "note": "On the way from below the atom meets a trap, out of which it has to climb about 0.6 eV in r²SCAN+rVV10, more than the barrier from that side.", "r²SCAN+rVV10": 0.76, "HSE06+rVV10": 0.65, "rev-vdW-DF2": 0.73, "RPBE": 0.8}], "agreement": {"margin": 0.1, "all methods": {"on_each_member's_sign": {"agree": 15, "disagree": 0}, "on_each_pair's_order": {"agree": 75, "disagree": 21, "too_close_to_tell": 9}}, "rev-vdW-DF2 against r²SCAN+rVV10": {"on_each_member's_sign": {"agree": 15, "disagree": 0}, "on_each_pair's_order": {"agree": 81, "disagree": 11, "too_close_to_tell": 13}, "mean_difference": -0.166, "mean_absolute_difference_as_percent_of_the_mean_size": 17.0, "mean_absolute_difference_in_changes_between_members_as_percent_of_their_mean_size": 38.6}, "RPBE against r²SCAN+rVV10": {"on_each_member's_sign": {"agree": 15, "disagree": 0}, "on_each_pair's_order": {"agree": 83, "disagree": 8, "too_close_to_tell": 14}, "mean_difference": -0.0547, "mean_absolute_difference_as_percent_of_the_mean_size": 9.7, "mean_absolute_difference_in_changes_between_members_as_percent_of_their_mean_size": 23.6}, "HSE06+rVV10 against r²SCAN+rVV10": {"on_each_member's_sign": {"agree": 14, "disagree": 0}, "on_each_pair's_order": {"agree": 76, "disagree": 4, "too_close_to_tell": 11}, "mean_difference": 0.118, "mean_absolute_difference_as_percent_of_the_mean_size": 17.5, "mean_absolute_difference_in_changes_between_members_as_percent_of_their_mean_size": 46.7}}}, {"quantity": "the atom's binding energy in the deepest minimum that was found at the opening with the sheet's atoms in their places, from the free atom (positive where it binds), in eV", "methods_and_checks": ["Plane-wave PAW DFT in our DFT code, on a neutral, free-standing sheet. r²SCAN+rVV10 (in TaS₂ and NbS₂, rev-vdW-DF2) relaxed the minima and paths, which the learned potential PET-MAD-S 1.6 proposed, and the other functionals are single points at its structures. The barriers are unchecked, as we found no measured one for a metal's passage through a known opening. Against related measurements, mostly on supported sheets or bulk crystals, r²SCAN+rVV10 missed two of our marks. Taking a top under the free atom's energy plus 0.3 eV as passable, it gave 4 of 5 reported outcomes (3 of them inferred with DFT's help), but not the only one that was blocked, Au at bilayer silica. For K on graphene it gave a binding 46% (0.46 eV) stronger, and a height just over 7% lower, than those on graphite, against marks of 25% and 7%. It met our marks on 6 bond lengths in graphene's holes (1.2% off on average; 4 are EXAFS fits of N-doped carbon powders) and on adatoms' sites and magnetism (5 of 6 right, but not Co's site). The search can miss a lower path or minimum. A second one, with other random starts and twice the effort, moved 5 of 58 random cases' barriers by over 0.1 eV: one down by 0.4 eV (53%), and four up by 8 to 14%. Another learned potential led DFT to a barrier over 0.1 eV lower in 2 of 27 (by 4 to 5%), and to such a deeper minimum in 1 of 28 (by 7% of its binding). Cells about twice as large moved 10 barriers by 0.05 eV on average (1.5% of their mean, but 45% of the smallest), and their binding energies by up to 7%, though the cases that depend most on the k-mesh weren't among them. In 4 cases VASP, on the same structures, differed by up to 0.02 eV in the barrier (at most 8%) and up to 0.13 eV in the binding energy (29% of that one)."], "members": [{"member": "monolayer 1H-MoSe₂", "r²SCAN+rVV10": 3.86, "HSE06+rVV10": 3.43, "rev-vdW-DF2": 3.99, "RPBE": 3.19}, {"member": "monolayer 1H-MoTe₂", "r²SCAN+rVV10": 4.24, "HSE06+rVV10": 3.55, "rev-vdW-DF2": 4.49, "RPBE": 3.64}, {"member": "monolayer 1H-NbS₂", "rev-vdW-DF2": 4.54, "r²SCAN+rVV10": 4.16, "RPBE": 3.63}, {"member": "monolayer 1H-WSe₂", "r²SCAN+rVV10": 3.83, "HSE06+rVV10": 3.23, "rev-vdW-DF2": 4.02, "RPBE": 3.19}, {"member": "monolayer 1H-WS₂", "r²SCAN+rVV10": 3.69, "HSE06+rVV10": 3.13, "rev-vdW-DF2": 3.88, "RPBE": 3.06}, {"member": "monolayer 1T-HfSe₂", "r²SCAN+rVV10": 4.19, "HSE06+rVV10": 3.05, "rev-vdW-DF2": 4.65, "RPBE": 3.8}, {"member": "monolayer 1T-HfS₂", "r²SCAN+rVV10": 4.38, "HSE06+rVV10": 3.22, "rev-vdW-DF2": 4.85, "RPBE": 3.97}, {"member": "monolayer 1T-PtSe₂", "r²SCAN+rVV10": 4.38, "HSE06+rVV10": 3.86, "rev-vdW-DF2": 4.25, "RPBE": 3.41}, {"member": "monolayer 1T-PtS₂", "r²SCAN+rVV10": 4.18, "HSE06+rVV10": 3.66, "rev-vdW-DF2": 4.08, "RPBE": 3.23}, {"member": "monolayer 1T-SnS₂", "r²SCAN+rVV10": 4.88, "HSE06+rVV10": 3.77, "rev-vdW-DF2": 5.23, "RPBE": 4.36}, {"member": "monolayer 1T-TiS₂", "r²SCAN+rVV10": 4.17, "HSE06+rVV10": 2.54, "rev-vdW-DF2": 4.84, "RPBE": 3.91}, {"member": "monolayer 1T-ZrS₂", "r²SCAN+rVV10": 4.48, "HSE06+rVV10": 3.32, "rev-vdW-DF2": 5.0, "RPBE": 4.11}, {"member": "monolayer GaS", "r²SCAN+rVV10": 4.94, "HSE06+rVV10": 3.84, "rev-vdW-DF2": 5.15, "RPBE": 4.3}, {"member": "monolayer GaSe", "r²SCAN+rVV10": 5.0, "HSE06+rVV10": 3.9, "rev-vdW-DF2": 5.21, "RPBE": 4.38}, {"member": "monolayer InSe", "r²SCAN+rVV10": 4.21, "HSE06+rVV10": 3.25, "rev-vdW-DF2": 4.5, "RPBE": 3.7}], "agreement": {"margin": 0.1, "all methods": {"on_each_member's_sign": {"agree": 15, "disagree": 0}, "on_each_pair's_order": {"agree": 52, "disagree": 28, "too_close_to_tell": 25}}, "rev-vdW-DF2 against r²SCAN+rVV10": {"on_each_member's_sign": {"agree": 15, "disagree": 0}, "on_each_pair's_order": {"agree": 75, "disagree": 5, "too_close_to_tell": 25}, "mean_difference": 0.273, "mean_absolute_difference_as_percent_of_the_mean_size": 7.0, "mean_absolute_difference_in_changes_between_members_as_percent_of_their_mean_size": 55.9}, "RPBE against r²SCAN+rVV10": {"on_each_member's_sign": {"agree": 15, "disagree": 0}, "on_each_pair's_order": {"agree": 75, "disagree": 5, "too_close_to_tell": 25}, "mean_difference": -0.581, "mean_absolute_difference_as_percent_of_the_mean_size": 13.5, "mean_absolute_difference_in_changes_between_members_as_percent_of_their_mean_size": 49.2}, "HSE06+rVV10 against r²SCAN+rVV10": {"on_each_member's_sign": {"agree": 14, "disagree": 0}, "on_each_pair's_order": {"agree": 52, "disagree": 12, "too_close_to_tell": 27}, "mean_difference": -0.906, "mean_absolute_difference_as_percent_of_the_mean_size": 21.0, "mean_absolute_difference_in_changes_between_members_as_percent_of_their_mean_size": 86.2}}}]}